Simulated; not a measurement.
{"formula": "Pd2Bi", "space_group": "Cmcm", "property": "relaxed structure and formation energy", "method": {"name": "r²SCAN", "program": "dft", "known_error": "On compounds other than oxides and halides in our tests, it missed measured formation enthalpies by 0.06 eV per atom and volumes by 1.6% on average. Its competing phases and elements may have used any of our builds. Put on one zero, their energies agreed within 0.13 meV per atom in nine of ten, but about one magnetic run in fifty ended in another state."}, "notes": ["A learned potential took the relaxation's first steps, and DFT finished it. No distortion of lower symmetry was looked for, except any that an order of spins or orbitals brings, so the crystal may be unstable against one.", "The values with spin–orbit coupling rest on a further run, with no atom moved. All the others leave it out. In our tests on four compounds of Pb, formation energies lay 0.12 eV per atom below measured enthalpies on average without the coupling, and 0.03 below with it.", "The hull is built from a list of measured and predicted phases of these elements, in the same method. Most of those were relaxed by a learned potential and then loosely by DFT, which in a few left the potential's cell as it was.", "In our tests the cohesive energies of 22 transition metals missed by 0.4 eV per atom on average, and a compound carries its elements' errors in proportion.", "Without spin–orbit coupling, which lowers free atoms of Tl, Pb, Bi and Po, the cohesive energy is too high.", "The states at the Fermi level are averaged over about 0.1 eV.", "A label such as Pd1 counts that element's sites, in the structure's order.", "The formation energy is relative to fcc Pd (ferromagnetic in r²SCAN, unlike the real metal; the moments lower that metal by about 10 meV per Pd atom) and rhombohedral Bi."], "structure": {"cell": {"a": 4.11, "b": 13.169, "c": 4.131}, "sites": [["Pd", "4c", 0, 0.0804, 0.25], ["Pd", "4c", 0, 0.7483, 0.25], ["Bi", "4c", 0, 0.3945, 0.25]], "relaxed_in": "r²SCAN", "before_relaxation": {"source": "a calculated one from the Alexandria database", "space_group": "Cmcm", "cell": {"a": 4.138, "b": 13.213, "c": 4.191}, "sites": [["Pd", "4c", 0, 0.0803, 0.25], ["Pd", "4c", 0, 0.7482, 0.25], ["Bi", "4c", 0, 0.3957, 0.25]]}}, "values": {"formation_energy_eV_per_atom": -0.227, "energy_above_hull_meV_per_atom": 38, "cohesive_energy_eV_per_atom": 3.72, "band_gap_eV": 0.0, "states_at_fermi_level_per_eV_per_atom": 0.5, "unenhanced_sommerfeld_coefficient_mJ_per_K2_per_mol_of_atoms": 1.17, "density_g_per_cm3": 12.53, "volume_Å3_per_atom": 18.63, "magnetic_order": "none", "formation_energy_with_spin_orbit_eV_per_atom": -0.164, "band_gap_with_spin_orbit_eV": 0.0, "states_at_fermi_level_with_spin_orbit_per_eV_per_atom": 0.51, "dimensions_of_bonding": 3, "is_polar": false, "nearest_neighbours_Å": {"Pd–Bi": 2.79}, "neighbours": {"Pd1": "6 Bi (4 at 2.93 and 2 at 3.20 Å) and 6 Pd (2 at 2.96, 2 at 3.02 and 2 at 3.06 Å) [cuboctahedron]", "Pd2": "4 Bi (2 at 2.79 and 2 at 2.82 Å) and 8 Pd (4 at 2.91, 2 at 3.02 and 2 at 3.06 Å) [cuboctahedron]", "Bi": "10 Pd at 2.79 to 3.20 Å"}, "shortest_distances_of_other_pairs_Å": {"Bi–Bi": 3.46}, "lowest_mixture_of_other_formulas": [{"formula": "Pd5Bi2", "space_group": "C2/m", "share_of_atoms": 0.778, "formation_energy_eV_per_atom": -0.256, "structure_is_from": "the Materials Project"}, {"formula": "PdBi", "space_group": "P6_3/mmc", "share_of_atoms": 0.222, "formation_energy_eV_per_atom": -0.298, "structure_is_from": "the Materials Project"}], "energy_above_that_mixture_meV_per_atom": 38}, "measured": ["Measured on BiPd2 (B8_1, P63/mmc): band gap 0 eV (a metal, no gap).", "Measured on BiPd2 (phase not stated): band gap 0 eV (a metal, no gap)."], "notes_on_the_results": {"notes": ["Another structure of this formula, one from Alexandria in space group I4/mmm, lies 7 meV per atom below the crystal. That structure has a formation energy of −0.234 eV per atom and 18.6 Å³ per atom, and is listed with 3 atoms in its primitive cell. On its own mesh of k-points, that structure's gap is zero in r²SCAN.", "No lower state came from starting with parallel spins."]}, "run_times": {"relaxation_and_ground_state": ["The learned potential PET-MAD, first guess at the structure, which DFT may not use (6 atoms): 10 s on 4 vCPUs (Intel Xeon).", "r²SCAN single point, 5 runs (6 atoms): from 8 s (270 k-points, light settings) to 21 s (768 k-points) on 4 vCPUs (AMD EPYC), summing to 61 s.", "r²SCAN relaxation, 2 runs (6 atoms): 12 s (768 k-points, 5 steps) and 13 s (400 k-points, 7 steps) on 16 vCPUs (AMD EPYC).", "r²SCAN single point with band energies (6 atoms, 400 k-points, bands at 318 k-points): 6 s on 16 vCPUs (AMD EPYC).", "r²SCAN single point with density of states (6 atoms, 300 k-points, 2,400-point k-mesh for the density of states): 7 s on 16 vCPUs (AMD EPYC).", "r²SCAN+SOC single point with density of states (6 atoms, 300 k-points, 2,400-point k-mesh for the density of states): 26 s on 16 vCPUs (AMD EPYC).", "Together these used 22 vCPU-minutes."]}}